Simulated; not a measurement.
{"material": "amorphous SiO₂/largely crystalline HfO₂ with an oxide layer of 75% Li and 25% W", "family": "dipole layers between amorphous silica and largely crystalline hafnia", "design": {"dopant": "Li", "codopant": "W", "share": 25}, "added_cations_1e14_per_cm2": {"Li": 5.44, "W": 1.81}, "method": "Learned potentials made this structure. NEP89 quenched the two films, and PET-MAD relaxed them, and then, with every mass set to 25 u, melted the middle of the stack at 5000 K, held it at 3200 K for 4.5 ps, cooled it to 1400 K in 9 ps and then to 100 K, and relaxed it. r²SCAN at 500 eV (PAW, Γ point, dipole correction) then relaxed it for up to 12 steps, towards 0.12 eV/Å. Atoms tagged 0 stayed where the potentials put them, and those tagged 2 moved as one body. The undoped stacks' and crystalline oxides' values were calculated beforehand in the DFT code, with the same PAW files. A threshold shift is the vacuum step of a blank, which is the same stack with a layer of HfO₂, less this stack's.", "check_against_measurements": "This method missed its check: for six elements, differences between mean shifts were 0.32 V off, where 0.25 was allowed and predicting no change gives 0.44. That supports a large change's direction, and not its size. The other quantities are unchecked. No measured shift was compared for Li. No measured shift was compared for W.", "limits": "There is no silicon channel, gate metal or fixed charge, and the layer was put at the interface by hand. The potentials have no explicit long-range electrostatics. PET-MAD's energies favour large dipoles more than r²SCAN's do, so it probably exaggerates differences between layers. The slab's free faces can set its gap. The melt's height is fixed by an assumed volume for each oxide, which the added thickness mostly repeats.", "note": "This is one small glass. Its step scatters from glass to glass by 0.6 to 1.2 V, depending on the layer, so only the mean of many is a prediction. A state's shares are as the DFT code divides it among the atoms, and another division would give other shares.", "zero_of_the_shifts": "The blank only adds HfO₂ to HfO₂, which should shift nothing, yet its vacuum step lies 0.26 ± 0.05 V from that of the stack with no layer, for an unknown cause. So the zero of these shifts is unsure by about that much, and those from the blank were mostly more negative than the measured ones.", "threshold_shift_of_all_cells_V": {"mean": -0.741, "standard_error": 0.079, "cells": 127, "mean_from_the_stack_with_no_layer": -0.474}, "r2SCAN": {"vacuum_step_hafnia_less_silica_eV": -1.976, "slab_gap_eV": 3.053, "highest_filled_state_shares": {"O": 0.94, "Si": 0.04, "Hf": 0.0, "Li": 0.01, "W": 0.01}, "lowest_empty_state_shares": {"O": 0.38, "Si": 0.01, "Hf": 0.07, "Li": 0.01, "W": 0.53}, "threshold_shift_V": 0.96, "largest_force_left_eV_per_angstrom": 0.12, "dopants": {"Li": {"effective_coordination_number": 3.2, "oxygen_bond_angstrom": 1.984, "share_of_its_oxygens_on_Si": 0.5, "share_of_its_oxygens_on_Hf": 0.5}, "W": {"effective_coordination_number": 3.83, "oxygen_bond_angstrom": 1.804, "share_of_its_oxygens_on_Si": 0.33, "share_of_its_oxygens_on_Hf": 0.33}}, "Si_O_Si_bridges": 43, "oxygens_on_one_Si": 10, "O_O_bonds": 0}, "structure_from_the_learned_potentials": {"cell_angstrom": [10.5, 10.5, 28.0], "elements": "O Si O O O Si Si Si Si O O Si O O O O Si O O O O O O Si O Si O O O O O Si O O O O Si O O Si O O Si O Si Si O O O Si Si Si Si O Si Si O Si O O O Si Si O O O O O O O O O O Hf O O O Hf Hf Hf O O O Hf O O O O Hf Hf Hf Hf O Hf Hf O O O O O Hf Hf O O O Hf Hf Hf O O O O O O O Hf O O O O O O O Hf O O Hf Hf Hf O O Hf O O O O Hf O O O O O O Hf O O Li O O O W O Li Li W O Li O Li O Li", "tags": "10011101111111000001100011010111011110101011100001010001110100000111000122221112212121111111212211222121222122221112111221121212211122112211221211111111111111111", "positions_angstrom": [[5.149, 9.639, 12.761], [4.524, 10.298, 5.722], [1.972, 4.996, 6.268], [3.029, 0.222, 9.193], [4.031, 5.708, 10.85], [5.62, 2.513, 11.056], [3.104, 3.962, 6.838], [9.498, 8.037, 12.027], [4.764, 5.782, 12.294], [1.262, 8.848, 9.717], [4.688, 7.196, 13.086], [1.962, 10.192, 10.269], [5.346, 0.937, 10.922], [6.995, 3.071, 10.366], [4.598, 0.019, 7.36], [3.506, 0.895, 5.058], [0.924, 6.164, 6.733], [7.426, 4.479, 6.115], [9.435, 8.549, 8.432], [8.007, 7.407, 12.076], [8.13, 1.101, 14.158], [1.912, 10.171, 6.663], [0.801, 6.593, 8.302], [9.848, 1.529, 6.066], [10.261, 7.768, 13.441], [5.407, 8.48, 13.869], [3.828, 8.836, 5.498], [9.435, 1.903, 11.686], [4.62, 3.964, 6.171], [1.786, 4.216, 10.468], [4.113, 4.594, 13.279], [0.154, 7.768, 9.252], [3.237, 8.404, 8.016], [5.882, 2.712, 12.682], [4.668, 8.369, 15.303], [8.93, 4.866, 12.173], [4.595, 10.064, 11.322], [7.57, 10.186, 7.315], [5.631, 3.561, 15.299], [2.565, 8.672, 6.542], [0.786, 0.738, 10.558], [9.697, 3.078, 6.472], [4.947, 3.242, 13.878], [1.042, 3.67, 12.904], [10.287, 8.075, 15.043], [2.15, 1.126, 5.941], [9.974, 0.565, 7.379], [9.91, 5.659, 6.349], [6.497, 2.114, 6.702], [3.269, 4.432, 9.976], [7.138, 0.727, 6.131], [9.666, 0.548, 10.975], [8.919, 4.444, 6.82], [8.658, 4.427, 8.439], [4.135, 9.626, 8.644], [7.31, 4.339, 9.355], [4.954, 9.159, 9.964], [7.75, 5.818, 11.748], [6.092, 4.233, 8.317], [2.962, 10.003, 11.556], [2.488, 2.455, 6.837], [8.942, 10.105, 8.197], [6.124, 3.7, 6.774], [1.508, 7.546, 6.059], [8.492, 1.073, 5.286], [6.331, 5.406, 12.469], [8.76, 0.289, 9.639], [10.182, 7.205, 10.735], [3.309, 4.565, 8.303], [6.03, 0.002, 5.186], [0.724, 1.404, 5.209], [4.309, 3.229, 10.461], [3.55, 2.678, 21.124], [5.3, 3.795, 21.405], [0.054, 5.205, 20.923], [5.294, 5.166, 22.874], [0.02, 8.95, 17.683], [7.11, 0.11, 18.777], [6.992, 5.397, 18.756], [7.053, 1.212, 22.514], [7.051, 10.455, 20.933], [7.142, 3.867, 17.347], [1.799, 10.416, 22.886], [5.131, 2.944, 17.315], [7.048, 7.929, 21.115], [5.327, 9.329, 19.196], [1.911, 9.337, 19.275], [7.787, 1.084, 16.905], [1.91, 8.212, 17.486], [3.62, 0.292, 18.814], [10.486, 5.337, 18.869], [1.739, 2.746, 17.592], [3.539, 5.206, 20.923], [8.891, 2.659, 17.735], [8.804, 3.794, 21.408], [8.797, 5.168, 22.875], [8.783, 1.333, 19.227], [2.149, 5.459, 14.774], [8.806, 10.416, 22.885], [5.301, 10.416, 22.888], [5.298, 9.046, 21.415], [3.488, 5.493, 18.749], [3.547, 10.454, 20.931], [3.518, 6.881, 17.179], [0.053, 2.679, 21.126], [3.544, 6.457, 22.509], [1.801, 3.796, 21.411], [0.064, 0.096, 18.858], [0.052, 10.456, 20.927], [0.047, 7.93, 21.118], [5.304, 2.359, 22.934], [1.793, 7.609, 22.938], [9.182, 9.269, 15.507], [1.797, 4.069, 19.265], [5.487, 1.387, 18.646], [3.552, 1.209, 22.514], [1.572, 6.571, 18.678], [8.758, 4.039, 19.327], [5.261, 6.593, 18.976], [1.803, 2.358, 22.942], [5.298, 7.606, 22.936], [6.87, 6.67, 17.045], [3.499, 1.624, 17.135], [7.046, 6.459, 22.504], [10.454, 4.012, 17.399], [7.043, 5.205, 20.919], [5.228, 8.02, 17.429], [8.799, 9.047, 21.411], [0.053, 1.207, 22.515], [5.753, 0.529, 15.32], [3.564, 2.418, 14.113], [8.657, 8.02, 17.355], [7.055, 2.68, 21.121], [8.794, 7.608, 22.935], [6.954, 8.839, 14.292], [1.845, 1.318, 19.072], [1.796, 9.047, 21.412], [3.546, 7.929, 21.124], [0.052, 1.472, 17.359], [5.248, 4.072, 19.128], [1.797, 5.167, 22.885], [8.802, 2.359, 22.941], [8.662, 9.265, 19.23], [0.046, 6.46, 22.508], [6.97, 9.249, 17.157], [9.692, 6.896, 16.021], [8.493, 3.052, 12.603], [1.358, 8.286, 15.497], [9.549, 9.623, 11.781], [7.334, 5.72, 10.17], [7.438, 10.485, 15.251], [3.467, 4.121, 17.274], [3.037, 7.149, 14.974], [6.898, 5.038, 15.756], [2.158, 3.796, 14.221], [3.544, 9.47, 17.303], [0.792, 2.662, 11.207], [1.402, 2.875, 15.537], [0.273, 5.046, 11.488], [8.833, 6.518, 18.746], [3.954, 0.12, 15.704]]}, "structure_after_r2SCAN": {"cell_angstrom": [10.5, 10.5, 28.0], "elements": "O Si O O O Si Si Si Si O O Si O O O O Si O O O O O O Si O Si O O O O O Si O O O O Si O O Si O O Si O Si Si O O O Si Si Si Si O Si Si O Si O O O Si Si O O O O O O O O O O Hf O O O Hf Hf Hf O O O Hf O O O O Hf Hf Hf Hf O Hf Hf O O O O O Hf Hf O O O Hf Hf Hf O O O O O O O Hf O O O O O O O Hf O O Hf Hf Hf O O Hf O O O O Hf O O O O O O Hf O O Li O O O W O Li Li W O Li O Li O Li", "tags": "10011101111111000001100011010111011110101011100001010001110100000111000122221112212121111111212211222121222122221112111221121212211122112211221211111111111111111", "positions_angstrom": [[5.015, 9.777, 12.753], [4.524, 10.298, 5.722], [1.972, 4.996, 6.268], [3.014, 0.237, 9.144], [3.904, 5.812, 10.745], [5.552, 2.603, 11.032], [3.104, 3.962, 6.838], [9.42, 8.101, 11.944], [4.618, 5.909, 12.187], [1.257, 8.868, 9.704], [4.483, 7.334, 12.93], [1.916, 10.251, 10.205], [5.305, 1.026, 10.871], [6.966, 3.175, 10.418], [4.598, 0.019, 7.36], [3.506, 0.895, 5.058], [0.924, 6.164, 6.733], [7.426, 4.479, 6.115], [9.435, 8.549, 8.432], [7.894, 7.564, 11.906], [7.873, 1.055, 13.962], [1.912, 10.171, 6.663], [0.801, 6.593, 8.302], [9.848, 1.529, 6.066], [10.068, 7.753, 13.391], [5.194, 8.552, 13.796], [3.828, 8.836, 5.498], [9.418, 1.967, 11.631], [4.62, 3.964, 6.171], [1.697, 4.274, 10.404], [3.951, 4.735, 13.172], [0.16, 7.782, 9.236], [3.237, 8.404, 8.016], [5.74, 2.825, 12.659], [4.416, 8.393, 15.2], [8.778, 5.006, 12.088], [4.517, 10.178, 11.293], [7.57, 10.186, 7.315], [5.358, 3.664, 15.214], [2.565, 8.672, 6.542], [0.732, 0.802, 10.427], [9.697, 3.078, 6.472], [4.719, 3.364, 13.771], [0.833, 3.836, 12.777], [10.066, 8.128, 14.97], [2.15, 1.126, 5.941], [9.974, 0.565, 7.379], [9.91, 5.659, 6.349], [6.497, 2.114, 6.702], [3.188, 4.491, 9.945], [7.138, 0.727, 6.131], [9.643, 0.605, 10.926], [8.919, 4.444, 6.82], [8.658, 4.427, 8.439], [4.135, 9.626, 8.644], [7.299, 4.394, 9.342], [4.918, 9.207, 9.996], [7.615, 5.971, 11.642], [6.092, 4.233, 8.317], [2.884, 10.131, 11.52], [2.488, 2.455, 6.837], [8.942, 10.105, 8.197], [6.124, 3.7, 6.774], [1.508, 7.546, 6.059], [8.492, 1.073, 5.286], [6.192, 5.577, 12.365], [8.707, 0.298, 9.626], [10.159, 7.234, 10.714], [3.309, 4.565, 8.303], [6.03, 0.002, 5.186], [0.724, 1.404, 5.209], [4.24, 3.317, 10.463], [3.258, 2.75, 20.969], [5.008, 3.866, 21.25], [-0.239, 5.276, 20.768], [5.001, 5.237, 22.719], [-0.25, 9.044, 17.574], [6.834, 0.182, 18.629], [6.72, 5.465, 18.612], [6.761, 1.283, 22.359], [6.759, 10.526, 20.778], [6.873, 3.937, 17.215], [1.507, 10.487, 22.731], [4.844, 3.027, 17.183], [6.755, 8.0, 20.96], [5.038, 9.398, 19.056], [1.646, 9.415, 19.137], [7.553, 1.133, 16.747], [1.641, 8.287, 17.37], [3.347, 0.362, 18.658], [10.202, 5.413, 18.706], [1.454, 2.818, 17.429], [3.246, 5.277, 20.768], [8.613, 2.732, 17.583], [8.512, 3.865, 21.253], [8.505, 5.24, 22.72], [8.5, 1.406, 19.08], [1.937, 5.571, 14.675], [8.513, 10.487, 22.73], [5.008, 10.488, 22.733], [5.006, 9.118, 21.26], [3.196, 5.562, 18.601], [3.255, 10.526, 20.776], [3.236, 6.961, 17.067], [-0.24, 2.75, 20.97], [3.252, 6.528, 22.354], [1.509, 3.867, 21.256], [-0.207, 0.194, 18.708], [-0.24, 10.528, 20.772], [-0.246, 8.002, 20.963], [5.012, 2.43, 22.779], [1.501, 7.68, 22.783], [8.933, 9.298, 15.401], [1.504, 4.134, 19.109], [5.221, 1.448, 18.482], [3.26, 1.281, 22.359], [1.289, 6.639, 18.554], [8.487, 4.105, 19.179], [4.989, 6.647, 18.831], [1.511, 2.43, 22.787], [5.006, 7.678, 22.781], [6.613, 6.737, 16.91], [3.225, 1.704, 16.988], [6.753, 6.53, 22.349], [10.163, 4.088, 17.24], [6.751, 5.276, 20.764], [4.957, 8.083, 17.293], [8.506, 9.118, 21.256], [-0.24, 1.279, 22.36], [5.504, 0.563, 15.19], [3.332, 2.54, 13.956], [8.387, 8.092, 17.242], [6.762, 2.751, 20.966], [8.502, 7.68, 22.78], [6.74, 8.815, 14.248], [1.567, 1.39, 18.913], [1.504, 9.118, 21.257], [3.254, 8.001, 20.969], [-0.225, 1.55, 17.205], [4.96, 4.133, 18.988], [1.505, 5.238, 22.73], [8.51, 2.431, 22.786], [8.369, 9.324, 19.086], [-0.246, 6.532, 22.353], [6.696, 9.315, 17.032], [9.524, 6.953, 15.987], [8.355, 3.177, 12.346], [1.131, 8.399, 15.39], [9.59, 9.685, 11.75], [7.248, 5.826, 10.06], [7.188, 10.514, 15.126], [3.185, 4.205, 17.123], [2.764, 7.267, 14.846], [6.639, 5.128, 15.644], [1.935, 3.92, 14.103], [3.267, 9.554, 17.15], [0.714, 2.748, 11.09], [1.146, 2.974, 15.384], [0.145, 5.162, 11.383], [8.547, 6.587, 18.625], [3.658, 0.24, 15.552]]}, "run_times": ["melt and quench of 2 cells with the learned potential PET-MAD, 64 runs (161 atoms): 2,930 to 5,419 s each on 4 vCPUs (AMD EPYC, Intel Xeon).", "r²SCAN relaxation, 127 runs (161 atoms): 95 to 744 s each on 16 vCPUs (AMD EPYC, Intel Xeon).", "HSE06 single point, 4 runs (161 atoms): 447 to 603 s each on 16 vCPUs (AMD EPYC, Intel Xeon)."]}